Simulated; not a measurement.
{"formula": "YFeTeO6", "space_group": "P-31c", "property": "infrared spectrum", "method": {"name": "r²SCAN+U (U = 2.5 eV on Fe), from the harmonic vibrations at Γ and the Born charges, with those charges from Berry phases, and with the electronic permittivity in HSE06", "program": "dft", "known_error": "In our tests of r²SCAN on 200 measured infrared and Raman lines of 41 crystals, half of the frequencies were within 1.6% and nine in ten within 7%, soft ones worst, but no intensity was compared with a measurement; none of those tests was on a magnet."}, "notes": ["In our tests HSE06's electronic permittivity was 5% below the measured one in MnO, and 7 to 25% below PBEsol+U's in four oxides.", "By symmetry, the optical modes are 3A1g + 8Eg, seen in Raman spectra alone; 5A2u + 9Eu, seen in infrared spectra alone; and 4A1u + 5A2g, seen in neither.", "Only a few kinds of bond are examined in naming a mode's motion, so it may also stretch others.", "The magnetic order has less symmetry than the atoms, and the modes are averaged over its domains, so any splitting that it causes is left out.", "The lines are at their harmonic, transverse frequencies. Stability away from Γ wasn't calculated. Intensities are areas, averaged over directions and for a mole of the formula as it's written. A relative one has the largest as 100, and is null where symmetry forbids the line. Brackets give the direction of the field that is absorbed. Only the main shares of the kinetic energy are given.", "The values leave out spin–orbit coupling.", "The remaining notes are on the crystal's structure and ground state.", "In our tests on oxides, the gap in r²SCAN with a U missed measured ones by 0.5 eV on average, and was about as often too wide as too narrow.", "r²SCAN+U can choose the wrong magnetic order, or give one to a crystal that really has none."], "caution": "Some of these results are doubtful; see the notes after them.", "values": {"infrared_active_lines": 14, "strongest_line_cm-1": 479, "its_intensity_km_per_mol": 1614, "total_intensity_km_per_mol": 7417, "highest_polar_longitudinal_frequency_cm-1": 742, "lines": [{"frequency_cm-1": 106, "symmetry": "Eg", "relative_intensity": null, "raman_active": true, "kinetic_energy": "Te 47%, O 31%, Fe 22%"}, {"frequency_cm-1": 142, "symmetry": "Eu (⊥ c)", "relative_intensity": 0, "raman_active": false, "kinetic_energy": "Y 96%"}, {"frequency_cm-1": 142, "symmetry": "A2g", "relative_intensity": null, "raman_active": false, "kinetic_energy": "Te 70%, O 29%"}, {"frequency_cm-1": 150, "symmetry": "A2u (∥ c)", "relative_intensity": 7, "raman_active": false, "kinetic_energy": "Fe 38%, Te 30%, Y 16%"}, {"frequency_cm-1": 150, "symmetry": "A2g", "relative_intensity": null, "raman_active": false, "kinetic_energy": "Fe 85%"}, {"frequency_cm-1": 174, "symmetry": "Eu (⊥ c)", "relative_intensity": 29, "raman_active": false, "kinetic_energy": "Y 73%"}, {"frequency_cm-1": 175, "symmetry": "A2u (∥ c)", "relative_intensity": 12, "raman_active": false, "kinetic_energy": "Y 41%, Fe 30%, O 27%"}, {"frequency_cm-1": 211, "symmetry": "Eu (⊥ c)", "relative_intensity": 0, "raman_active": false, "kinetic_energy": "O 93%"}, {"frequency_cm-1": 232, "symmetry": "A1u", "relative_intensity": null, "raman_active": false, "kinetic_energy": "Y 96%"}, {"frequency_cm-1": 250, "symmetry": "Eg", "relative_intensity": null, "raman_active": true, "kinetic_energy": "O 89%"}, {"frequency_cm-1": 294, "symmetry": "A2u (∥ c)", "relative_intensity": 9, "raman_active": false, "kinetic_energy": "O 70%, Y 18%"}, {"frequency_cm-1": 300, "symmetry": "Eu (⊥ c)", "relative_intensity": 76, "raman_active": false, "kinetic_energy": "O 62%, Fe 37%"}, {"frequency_cm-1": 316, "symmetry": "Eg", "relative_intensity": null, "raman_active": true, "kinetic_energy": "O 55%, Fe 45%"}, {"frequency_cm-1": 321, "symmetry": "A2g", "relative_intensity": null, "raman_active": false, "kinetic_energy": "O 88%"}, {"frequency_cm-1": 339, "symmetry": "Eu (⊥ c)", "relative_intensity": 0, "raman_active": false, "kinetic_energy": "Fe 37%, Te 31%, O 29%"}, {"frequency_cm-1": 340, "symmetry": "A1u", "relative_intensity": null, "raman_active": false, "kinetic_energy": "O 100%"}, {"frequency_cm-1": 344, "symmetry": "Eg", "relative_intensity": null, "raman_active": true, "kinetic_energy": "O 46%, Te 32%, Fe 22%"}, {"frequency_cm-1": 374, "symmetry": "A1g", "relative_intensity": null, "raman_active": true, "kinetic_energy": "O 100%"}, {"frequency_cm-1": 406, "symmetry": "Eu (⊥ c)", "relative_intensity": 84, "raman_active": false, "kinetic_energy": "O 89%", "motion": "stretches Fe–O"}, {"frequency_cm-1": 424, "symmetry": "Eg", "relative_intensity": null, "raman_active": true, "kinetic_energy": "O 93%", "motion": "stretches Fe–O"}, {"frequency_cm-1": 464, "symmetry": "A2u (∥ c)", "relative_intensity": 50, "raman_active": false, "kinetic_energy": "O 73%", "motion": "stretches Fe–O"}, {"frequency_cm-1": 479, "symmetry": "Eu (⊥ c)", "relative_intensity": 100, "raman_active": false, "kinetic_energy": "O 92%", "motion": "stretches Fe–O"}, {"frequency_cm-1": 489, "symmetry": "Eg", "relative_intensity": null, "raman_active": true, "kinetic_energy": "O 94%", "motion": "stretches Fe–O"}, {"frequency_cm-1": 517, "symmetry": "A2g", "relative_intensity": null, "raman_active": false, "kinetic_energy": "O 91%", "motion": "stretches Fe–O"}, {"frequency_cm-1": 577, "symmetry": "Eu (⊥ c)", "relative_intensity": 13, "raman_active": false, "kinetic_energy": "O 99%", "motion": "stretches Te–O"}, {"frequency_cm-1": 583, "symmetry": "A1g", "relative_intensity": null, "raman_active": true, "kinetic_energy": "O 100%", "motion": "stretches Fe–O"}, {"frequency_cm-1": 590, "symmetry": "A1u", "relative_intensity": null, "raman_active": false, "kinetic_energy": "O 99%", "motion": "stretches Fe–O"}, {"frequency_cm-1": 596, "symmetry": "Eg", "relative_intensity": null, "raman_active": true, "kinetic_energy": "O 99%", "motion": "stretches Te–O"}, {"frequency_cm-1": 616, "symmetry": "A2u (∥ c)", "relative_intensity": 43, "raman_active": false, "kinetic_energy": "O 88%", "motion": "stretches Te–O"}, {"frequency_cm-1": 660, "symmetry": "Eu (⊥ c)", "relative_intensity": 35, "raman_active": false, "kinetic_energy": "O 94%", "motion": "stretches Te–O"}, {"frequency_cm-1": 671, "symmetry": "Eg", "relative_intensity": null, "raman_active": true, "kinetic_energy": "O 94%", "motion": "stretches Te–O"}, {"frequency_cm-1": 718, "symmetry": "A1u", "relative_intensity": null, "raman_active": false, "kinetic_energy": "O 98%", "motion": "stretches Te–O"}, {"frequency_cm-1": 719, "symmetry": "A1g", "relative_intensity": null, "raman_active": true, "kinetic_energy": "O 100%", "motion": "stretches Te–O"}, {"frequency_cm-1": 730, "symmetry": "A2g", "relative_intensity": null, "raman_active": false, "kinetic_energy": "O 83%", "motion": "stretches Te–O"}]}, "structure": {"cell": {"a": 5.164, "c": 9.707}, "sites": [["Y", "2b", 0, 0, 0], ["Fe", "2c", "1/3", "2/3", 0.25], ["Te", "2d", "2/3", "1/3", 0.25], ["O", "12i", 0.0146, 0.3679, 0.6393]], "relaxed_in": "r²SCAN+U (U = 2.5 eV on Fe)", "starting_structure": "a guess, made by putting other elements into another crystal's structure, and relaxing or resizing it with learned potentials"}, "ground_state": {"method": "r²SCAN+U", "program": "dft", "energy_above_hull_meV_per_atom": 0, "magnetic_order": "antiferromagnetic"}, "notes_on_the_results": {"notes": ["The second strongest line, at 406 cm⁻¹, is 84% as strong as the strongest, so a small error could make them change places.", "The Born charges, as means over directions and each element's atoms, are 4.30 for Y, 3.45 for Fe, 5.11 for Te and −2.14 for O. A line's dipole needn't follow from the mean Born charges, since their principal values run from 2.36 to 3.99 for Fe, from 3.91 to 5.71 for Te and from −2.73 to −1.20 for O."]}, "run_times": {"this_property": ["r²SCAN+U finite-difference Γ-point phonons with their ground state (36 atoms, 45 k-points, spin-polarised): 24 min on 16 vCPUs (AMD EPYC).", "r²SCAN+U single point with Berry-phase polarisation, 28 runs (36 atoms, 72 k-points, spin-polarised): 26 to 86 s each on 16 vCPUs, summing to 29 min.", "HSE06 single point (36 atoms, 12 k-points, spin-polarised): 90 s on 16 vCPUs (AMD EPYC).", "HSE06 DFPT permittivity and Born charges with their ground state (36 atoms, 12 k-points, further k-points of its own for the field's response, spin-polarised): 11 min on 32 vCPUs (AMD EPYC).", "Together these used 20 vCPU-hours."]}}